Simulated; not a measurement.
{"formula": "Ca3Ga2", "space_group": "C2/c", "property": "electric field gradients and quadrupole couplings", "method": {"name": "r²SCAN", "program": "dft", "known_error": "In our tests on 74 crystals, 83 quadrupole couplings of various elements lay typically 10% from the measured ones, and within 25% four times in five, though small ones can be far off."}, "notes": ["The gradients are for atoms at rest. Vzz is the tensor's principal value of largest size. A coupling is the size of eQVzz/h, for the isotope's tabulated quadrupole moment Q (Stone, IAEA, INDC(NDS)-0833, 2021). A site's number counts its element's sites in the structure's order."], "caution": "Some of these results are doubtful; see the notes after them.", "values": {"sites": {"Ca1": {"Vzz_1e21_V_per_m2": -2.78, "asymmetry": 0.34, "isotope": "43Ca", "quadrupole_coupling_size_MHz": 2.74, "highest_NQR_line_MHz": 0.581}, "Ca2": {"Vzz_1e21_V_per_m2": 1.68, "asymmetry": 0.82, "isotope": "43Ca", "quadrupole_coupling_size_MHz": 1.66, "highest_NQR_line_MHz": 0.33}, "Ga": {"Vzz_1e21_V_per_m2": -4.49, "asymmetry": 0.89, "Vzz_axis": "towards a neighbouring Ga", "isotope": "69Ga", "quadrupole_coupling_size_MHz": 18.6, "highest_NQR_line_MHz": 10.5}}}, "structure": {"cell": {"a": 8.422, "b": 8.211, "c": 8.307, "beta": 109.15}, "sites": [["Ca", "4e", 0, 0.1784, 0.25], ["Ca", "8f", 0.205, 0.457, 0.9705], ["Ga", "8f", 0.0933, 0.2112, 0.6574]], "relaxed_in": "r²SCAN", "starting_structure": "a guess, made by putting other elements into another crystal's structure, and relaxing or resizing it with learned potentials"}, "ground_state": {"method": "r²SCAN", "program": "dft", "energy_above_hull_meV_per_atom": 9, "magnetic_order": "none"}, "notes_on_the_results": {"notes": ["By Löwdin's projections, Ga's p orbital along the axis of Vzz holds 0.88 electrons, and the two across it 0.92 each on average. These counts move charge from anions to cations, so they compare only between sites with like neighbours, and to about 0.03 electron. In our tests an imbalance of under 0.2 electron followed the gradient poorly.", "At Ca1 and Ca2, a coarser mesh of k-points may change the gradient by up to a quarter, or by 0.04 × 10²¹ V/m² where it is small.", "Where the asymmetry is near 1, Vzz's sign and axis say little."]}, "run_times": {"this_property": ["r²SCAN single point with electric field gradients, 2 runs (10 atoms): 17 s (720 k-points) and 34 s (1,536 k-points) on 16 vCPUs (AMD EPYC).", "r²SCAN single point (10 atoms, 300 k-points): 14 s on 16 vCPUs (AMD EPYC).", "Together these used 17 vCPU-minutes."]}}